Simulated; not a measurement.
{"formula": "MgMn2Fe2(PO4)4", "space_group": "Pm", "property": "magnetic ground state among collinear orders", "method": {"name": "r²SCAN+U (U = 1.7 eV on Mn and 2.5 eV on Fe)", "program": "dft", "known_error": "On oxides and halides with a U in our tests, it told rightly whether a magnet has a net moment or is an antiferromagnet in 158 of 184, missed measured ordered moments by 0.3 μB on average, and gave an order to 10 of 11 that really have none. Its competing phases and elements may have used any of our builds. Put on one zero, their energies agreed within 0.13 meV per atom in nine of ten, but about one magnetic run in fifty ended in another state."}, "notes": ["The moments are spins alone, and a site's is that within a sphere whose radius is about 0.4 of its atom's shortest bond.", "A label such as Mn1 counts that element's sites, in the structure's order.", "In our tests on oxides, the gap in r²SCAN with a U missed measured ones by 0.5 eV on average, and was about as often too wide as too narrow."], "caution": "Some of these results are doubtful; see the notes after them.", "structure": {"cell": {"a": 4.972, "b": 5.908, "c": 9.848, "beta": 92.48}, "sites": [["Mg", "1a", 0.0024, 0, 0.0015], ["Mn", "1a", -0.0072, 0, 0.6424], ["Mn", "1b", 0.4916, 0.5, 0.7062], ["Fe", "1a", 0.5962, 0, 0.1807], ["Fe", "1b", 0.1431, 0.5, 0.2167], ["P", "1a", 0.1737, 0, 0.3451], ["P", "1a", 0.4696, 0, 0.838], ["P", "1b", 0.696, 0.5, 0.0205], ["P", "1b", 0.9393, 0.5, 0.5267], ["O", "1a", 0.2615, 0, 0.4913], ["O", "1a", 0.393, 0, 0.9905], ["O", "1a", 0.7762, 0, 0.8345], ["O", "1a", 0.872, 0, 0.3198], ["O", "1b", 0.2472, 0.5, 0.5588], ["O", "1b", 0.4088, 0.5, 0.0642], ["O", "1b", 0.7248, 0.5, 0.8671], ["O", "1b", 0.9137, 0.5, 0.3701], ["O", "2c", 0.3014, 0.2038, 0.2652], ["O", "2c", 0.3333, 0.2059, 0.7693], ["O", "2c", 0.7952, 0.2983, 0.591], ["O", "2c", 0.8596, 0.2936, 0.0842]], "relaxed_in": "r²SCAN+U (U = 1.7 eV on Mn and 2.5 eV on Fe)", "starting_structure": "a calculated one from the Alexandria database"}, "values": {"magnetic_order": "antiferromagnetic", "kind_of_order_is_decided_in_this_method": false, "net_moment_μB_per_formula_unit": 0.0, "site_moments_μB": {"Mn1": [4.13, -4.13], "Mn2": [3.28, -3.28], "Fe1": [3.29, -3.29], "Fe2": [3.96, -3.96], "O4": [0.04, -0.04], "O6": [0.06, -0.06], "O8": [0.1, -0.1], "O9": [0.06, -0.06], "O12": [0.03, -0.03]}, "list_of_orders": [{"order": "the ground state's order (spins opposed in all of the Fe1–Fe2 pairs at 3.75 Å, all of the Mn1–Mn2 pairs at 3.89 Å, all at 3.94 Å and all of the Fe2–Mn2 pairs at 5.39 Å)", "energy_meV_per_magnetic_atom": -22}, {"order": "spins opposed in all of the Fe1–Fe2 pairs at 3.75 Å, none of the Mn1–Mn2 pairs at 3.89 Å, all at 3.94 Å and all of the Fe2–Mn2 pairs at 5.39 Å", "energy_meV_per_magnetic_atom": -21}, {"order": "spins opposed in all of the Fe1–Fe2 pairs at 3.75 Å, none of the Mn1–Mn2 pairs at 3.89 Å, none at 3.94 Å and all of the Fe2–Mn2 pairs at 5.39 Å", "energy_meV_per_magnetic_atom": -21}, {"order": "Fe opposed to Mn (spins opposed in none of the Fe1–Fe2 pairs at 3.75 Å, none of the Mn1–Mn2 pairs at 3.89 Å, none at 3.94 Å and all of the Fe2–Mn2 pairs at 5.39 Å)", "energy_meV_per_magnetic_atom": -6.8}, {"order": "parallel spins", "energy_meV_per_magnetic_atom": 0}]}, "ground_state": {"method": "r²SCAN+U", "program": "dft", "energy_above_hull_meV_per_atom": 74}, "notes_on_the_results": {"notes": ["By their coarse meshes of k-points, the list's energies can be several meV off.", "The magnetic order is undecided, since the lowest states are too close to rank with confidence. One of them has a net moment of 8.0 μB per formula unit, and the values are for another. Spins are opposed in all of the Fe1–Fe2 pairs at 3.74 Å and in all of the Mn1–Mn2 pairs at 3.89 Å.", "This is the lowest state found from 36 collinear starts. The list's distances and energies, per Mn or Fe atom, are from rougher runs with fewer k-points, on the structure relaxed from parallel spins. With the two compared states relaxed and with the full k-points, this state lies 23 meV per Mn or Fe atom below parallel spins. The list leaves out further states, from −20 up.", "The electrons with a U may settle in several states, and this is the lowest that a search found in this cell."]}}